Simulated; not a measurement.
{"formula": "PdAu", "space_group": "P2/m", "property": "Bader charges", "method": {"name": "r²SCAN, with Bader's analysis of the density", "program": "our DFT code", "known_error": "In our tests on over 100 crystals, our DFT code's and VASP's mean charges of an element differed by 0.01 e in the median, and by about 0.3 e at most, in perchlorates, where our DFT code's match a calculation with all the electrons."}, "notes": ["A Bader charge is not an oxidation state: in a salt it's usually smaller, and in an alloy it also counts how the atoms share the space.", "Our own script averages the atoms' charges, and gives any maximum of the density on a bond between two like atoms of a non-metal or metalloid to those atoms.", "Electrons between the atoms, as in an electride, count as an atom's unless the density has a maximum there.", "The values leave out spin–orbit coupling."], "caution": "The crystal's structure or ground state is in some doubt; see the notes after the results.", "values": {"mean_charges_e": {"Pd": 0.08, "Au": -0.08}, "mean_basin_volumes_Å3": {"Pd": 15.1, "Au": 17.3}}, "structure": {"cell": {"a": 4.879, "b": 2.83, "c": 7.26, "beta": 103.97}, "sites": [["Pd", "1a", 0, 0, 0], ["Pd", "2m", 0.2323, 0, 0.6673], ["Au", "1e", 0.5, 0.5, 0], ["Au", "2n", 0.2644, 0.5, 0.3332]], "relaxed_in": "r²SCAN", "starting_structure": "a calculated one from the Open Quantum Materials Database"}, "ground_state": {"method": "r²SCAN", "program": "our DFT code", "energy_above_hull_meV_per_atom": 24, "magnetic_order": "none"}, "notes_on_the_results": {"notes": ["The remaining notes are on the crystal's structure and ground state.", "The crystal lies 24 meV per atom above another structure of this formula, one from our own calculations in space group I4_1/amd."]}, "run_times": {"this_property": ["Our DFT code, r²SCAN single point with Bader charges (6 atoms, 840 k-points): 58 s on 4 vCPUs (Intel Xeon)."]}}